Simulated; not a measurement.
{"material": "amorphous Si₇₈H₁₆N₆ at 2.285 g/cm³", "nominal_atomic_percent": {"H": 16.0, "N": 6.0, "Si": 78.0}, "how_its_cells_were_made": "Learned potentials (NEPs) cooled 6 melts of about 114 atoms (starting temperature 2100 to 2400 K) at 4.5 to 75 K/ps, at the stated density. Of several coolings of each, the amorphous one of lowest energy was annealed by the learned potential PET-MAD. The amorphous ones were 5 from NEP89 and 1 from the NEP fitted to PBEsol. VASP, in r²SCAN+rVV10 without spin, then relaxed each glass's atoms at 0 K. Springs hindered gas molecules from forming while it was hot. The density is an input. So fast a quench leaves far more dangling bonds than a real film has, and the composition may really crystallise or unmix.", "cell": "Number 1 of 6. One cell's values scatter about the glass's.", "atoms_in_the_cell": {"H": 19, "N": 7, "Si": 91}, "structure": {"method": "A learned potential's quench, last relaxed in r²SCAN+rVV10 by our DFT code.", "cubic_cell_side_angstrom": 12.477, "positions_angstrom": {"H": [[2.79, 0.47, 3.03], [3.47, 4.03, 9.6], [4.07, 8.02, 8.96], [1.72, 2.45, 9.1], [0.07, 3.0, 5.15], [3.1, 8.27, 12.0], [6.55, 11.13, 9.64], [2.79, 5.34, 11.3], [2.72, 11.28, 11.08], [2.49, 0.58, 9.48], [4.99, 11.86, 11.31], [12.38, 4.85, 6.25], [3.26, 1.82, 7.22], [1.41, 11.21, 3.9], [0.77, 2.89, 6.93], [1.46, 2.16, 3.62], [1.15, 0.62, 7.15], [2.67, 3.15, 5.53], [4.75, 1.16, 11.61]], "N": [[4.25, 9.78, 1.33], [6.74, 8.57, 8.93], [6.45, 5.21, 6.61], [2.88, 7.35, 1.86], [4.08, 11.0, 8.93], [11.62, 2.9, 2.76], [5.15, 9.32, 10.98]], "Si": [[5.22, 1.56, 4.84], [6.62, 10.41, 4.01], [12.18, 1.75, 11.49], [4.2, 6.16, 2.01], [4.49, 7.76, 6.35], [8.2, 9.11, 9.81], [10.17, 9.37, 4.26], [10.25, 1.12, 0.18], [8.09, 5.72, 10.15], [5.84, 6.85, 0.47], [1.23, 10.18, 2.84], [4.67, 8.94, 4.34], [1.29, 5.31, 3.41], [2.26, 5.44, 8.12], [11.04, 11.68, 1.24], [1.4, 6.45, 1.42], [2.36, 7.71, 8.47], [0.48, 2.84, 8.39], [8.67, 3.89, 11.42], [11.99, 7.81, 1.26], [8.35, 12.17, 7.49], [12.19, 8.53, 3.47], [9.93, 6.9, 0.55], [7.93, 3.12, 2.35], [0.58, 6.13, 6.62], [5.99, 2.47, 8.63], [4.83, 3.85, 10.17], [8.73, 5.19, 2.91], [10.29, 11.51, 3.44], [5.4, 8.03, 9.85], [6.62, 8.55, 7.17], [11.21, 7.37, 7.27], [8.06, 12.11, 3.05], [2.55, 11.58, 9.62], [3.24, 4.16, 2.77], [9.58, 7.38, 10.71], [7.08, 2.79, 0.23], [7.56, 6.58, 6.31], [2.28, 8.87, 6.17], [11.68, 0.37, 4.77], [0.31, 10.12, 6.81], [5.22, 10.88, 10.23], [5.27, 6.7, 3.95], [7.71, 1.07, 9.4], [4.58, 11.49, 7.31], [6.68, 10.81, 6.41], [3.19, 8.95, 2.51], [5.24, 11.05, 2.03], [3.95, 3.53, 4.87], [10.47, 10.47, 11.8], [1.06, 12.13, 6.01], [10.18, 1.04, 6.64], [8.13, 8.79, 3.29], [4.85, 5.44, 5.95], [0.07, 9.4, 12.12], [10.59, 9.45, 6.57], [3.13, 11.06, 5.51], [7.26, 3.77, 7.19], [11.5, 7.0, 9.49], [8.75, 2.65, 5.7], [1.92, 4.76, 12.37], [7.42, 1.65, 4.06], [2.88, 2.84, 0.89], [10.42, 4.65, 0.25], [9.46, 2.6, 9.62], [9.52, 10.42, 8.41], [0.79, 8.46, 10.1], [0.24, 4.98, 9.38], [7.23, 11.64, 0.84], [5.85, 5.93, 10.74], [11.09, 11.57, 9.75], [9.02, 4.52, 8.43], [4.83, 2.56, 12.1], [0.56, 10.5, 9.06], [1.25, 7.25, 4.73], [8.18, 9.83, 12.06], [4.65, 1.3, 7.14], [7.93, 8.02, 1.06], [4.02, 12.36, 3.65], [11.25, 1.33, 8.91], [7.98, 0.82, 11.84], [4.45, 8.71, 12.44], [0.84, 11.28, 0.86], [0.24, 1.57, 2.98], [9.89, 4.51, 4.81], [9.69, 5.82, 6.69], [10.24, 2.89, 1.73], [1.16, 1.13, 0.78], [11.99, 3.94, 4.12], [7.51, 6.76, 4.02], [12.36, 4.09, 11.51]]}}, "density": {"method": "It's an input.", "g_per_cm3": 2.29}, "pressure": {"method": "The static pressure at that density, in r²SCAN+rVV10 by our DFT code.", "known_error": "It was within 1.5 GPa of VASP's in 19 films. It depends on the quench, and isn't a prediction of a deposited film's stress.", "gpa": 2.4}, "thermal_conductivity": {"method": "Calculated by the harmonic theory of Allen and Feldman, in r²SCAN+rVV10 without spin, by our plane-wave PAW DFT code. That relaxed the cell's atoms again at its volume, to 0.003 eV/Å, and found its force constants by perturbation theory, at 500 eV and the k-point (¼, ¼, ¼). They were interpolated to 4×4×4 wavevectors. The long-ranged forces of the Born charges are left out in this cell, where the filled and empty levels at that k-point, which may be a defect's, lie within 0.5 eV, and the levels there are smeared by 0.05 eV. A mode's diffusivity sums its couplings to the others by the heat flux, and we gave that sum's delta function a Gaussian's standard deviation of 1.1 meV, which is four spacings of the lower half of the modes. The modes have Bose–Einstein statistics, and the structure is frozen at every temperature. Anharmonicity, the long free paths of sound waves, any electrons' heat and a film's interfaces are left out.", "known_error": "It failed its check, and can read far too low. For 17 films of silicon nitride, silicon and carbon at room temperature, it gave a median 0.7 of the measured value, and 0.4 to 1.0 for eight in ten. It told them apart no better than one constant does. Hydrogenated silicon came out at a third of the measured value, and a bulk diamond-like carbon at under a tenth. Three carbon films read 0.8 to 1.5 at room temperature, and 0.4 to 0.9 at 100 K.", "cautions": ["Some of these results are doubtful; see the notes after them."], "at_300_k_w_per_m_k": 0.629, "along_x_y_and_z_at_300_k_w_per_m_k": [0.56, 0.62, 0.706], "by_temperature_w_per_m_k": {"100 K": 0.38, "150 K": 0.495, "200 K": 0.563, "250 K": 0.603, "300 K": 0.629, "400 K": 0.657, "500 K": 0.672, "600 K": 0.68}, "notes_on_the_results": {"cautions": ["In this cell, halving or doubling the Gaussian changes the value at 100 K by 10%."]}}, "run_times": ["r²SCAN+rVV10 relaxation, perturbation theory and Allen–Feldman sums in our DFT code (117 atoms): 1,650 s on 16 vCPUs (AMD EPYC)."]}